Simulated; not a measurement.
{"subject": "Si₃Ge with Sb on 2.08% of the Ge sites (2.5×10²⁰ cm⁻³)", "series": ["Dopants on 2.08% of the Ge sites of Si₃Ge (2.5×10²⁰ cm⁻³)", "Sb on Ge in Si₃Ge"], "host": {"name": "Si₃Ge", "space_group": "P-4m2", "conventional_vectors_ang": {"a": [0.0, -3.886, 0.0], "b": [3.886, 0.0, 0.0], "c": [0.0, 0.0, 5.493]}, "about": "Its lattice was relaxed beforehand in our DFT code, with r²SCAN. It's an ordered model of an alloy whose real crystals are usually disordered.", "conduction_edge_at": "M", "valence_edge_at": "Γ"}, "cell": {"about": "One neutral dopant in a periodic cell with the undoped lattice, so the dopants form an ordered array, all of them substitutional, with no pairs, clusters or compensating defects. It doesn't show whether so much can be dissolved, or how much of it would be active in a real sample. In particular, one neutral dopant can't form a negative DX centre by taking another's electron.", "formula": "Ge47Si144Sb", "nearest_dopants_apart_ang": 15.5, "vectors_ang": [[15.542, 0.0, 0.0], [0.0, 15.542, 0.0], [0.0, 0.0, 16.478]]}, "structure": {"method": "r²SCAN in VASP 6.6.1 (our patched build), on a k-mesh of 3×3×3, through Γ, with our own optimiser. PBEsol first relaxed 6 starts with no symmetry in a cell of 64 atoms: the dopant on its site, with its neighbours moved out or in, with a bond broken in either of two ways, and shaken. r²SCAN then relaxed the lowest few there, each with the symmetry that it nearly had, and the best once more with no symmetry and a bond stretched. The lowest, and up to three others that might be lower at this concentration, were then relaxed in this cell. A form with less symmetry is taken only if it's lower by about 0.03 eV. In r²SCAN, a dopant whose valence differs from the replaced atom's began with a moment, and unless one is given lost it, or was lower without it. A hybrid's own relaxation, which wasn't run, might trap a carrier that this leaves free.", "site": "Ge site, beside 4 Si", "point_group": "-42m", "keeps_the_site's_symmetry": true, "dopant's_move_ang": 0.0, "bonds_ang": ["Si 2.566", "Si 2.566", "Si 2.566", "Si 2.566"], "the_replaced_atom's_bonds_ang": ["Si 2.396", "Si 2.396", "Si 2.396", "Si 2.396"], "atoms_near_the_dopant_ang": ["Sb 0.000 0.000 0.000", "Si 0.000 2.080 1.504", "Si 0.000 -2.080 1.504", "Si 2.080 0.000 -1.504", "Si -2.080 0.000 -1.504", "Ge 0.000 3.922 -0.017", "Ge 0.000 -3.922 -0.017", "Ge 3.922 0.000 0.017", "Ge -3.922 0.000 0.017", "Si 1.974 1.954 2.778", "Si 1.954 1.974 -2.778", "Si 1.974 -1.954 2.778", "Si 1.954 -1.974 -2.778", "Si -1.974 1.954 2.778", "Si -1.954 1.974 -2.778", "Si -1.974 -1.954 2.778", "Si -1.954 -1.974 -2.778"]}, "lattice_strain": {"no_result": "It's left out, as this cell's k-mesh is too coarse. "}, "bands": {"method": "Each method is a self-consistent run in VASP 6.6.1 (our patched build) on the structure above, with a Gaussian smearing of 0.08 eV and no spin–orbit coupling. Our own script unfolds its orbitals by projecting them on the host's Bloch states. A doped cell's band edge is where most of the weight of the host's edge state has gone, so the dopant's own states may lie in the gap beyond it. Where the dopant splits degenerate states, an edge or valley is the mean of those that fold onto one k-point of the cell. Changes are from the same cell with no dopant, and an edge's own shift is against the mean potential at the cores of the host's atoms beyond the dopant's neighbours. A share on an atom is that of the weight within all the atoms' spheres. Carriers count as free where over half of their orbital (or 35%, if that gives a whole number of them) lies on the host's few states nearest the edge, or nearly all on its nearest dozen, and the edge itself holds some. Two filled orbitals that share one such state evenly count as one. The plane waves reach 330 eV, with the PAW files Ge_GW, Sb_GW and Si_GW. The undoped host's Fermi surface for that many carriers comes from fine k-meshes of its primitive cell, in the same method, at 0 K, and gives the rigid bands' values. The unfolded band's shift and slope at 2 pairs of k-points then give the values with the dopant, and those with the same carriers in a uniform background in its place. Those points lie away from the array's Bragg planes, on HSE06's surface for the nearest of 0.5, 1, 2 or 3 carriers in the cell. An ordered array also slows an orbital just by mixing in the host's states that it folds nearby, as a random alloy wouldn't. So the slope is divided by that which the same mixture of up to 14 of the nearest would have in the rigid bands. The Fermi level and the edges keep the array's repulsion between those states, except among nearly level ones, whose mean is taken. The optical mass is ne²/ε₀ωp², with ωp unscreened, so a measured plasma edge lies lower by about √ε∞. It has no enhancement by phonons. None of these functionals has the carriers' dynamical screening, which narrows a real doped crystal's gap, and only the hybrid has part of their exchange. The array folds host states near the conduction edge onto each other, and the dopant's self-consistent potential mixes them. The scattering potential is the root-mean-square matrix element between those that first become nearly level, about 0.18 eV from the edge and 0.38 Å⁻¹ apart, times the cell's volume. Where a second band is nearly level at the same wavevector, the mean includes the element with it too, which may be zero by symmetry. In the Born approximation the rate of scattering between them goes as its square. It isn't a mobility, and says nothing of scattering between other states. It's left out where the dopant mixes them strongly with further levels.", "known_error": "The masses missed our check against measured plasma energies: for 10 pairs of host and dopant, HSE06's median error was 32%, and the meta-GGAs' 19 to 34%. In HSE06, Mo in In₂O₃ got no mass, and counts as a miss. P in Ge was within 1%, Sn in In₂O₃ about 10% too light, C in GaAs 45% too heavy, and Nb in SrTiO₃ 65% too light. Two labs' masses for Al in ZnO themselves differ by a factor of 1.8. The rise of the absorption edge, or of the Fermi level over the valence edge, missed our check: for 10 donors in oxides and GaN, HSE06's was always above the measured one, by a median of 0.24 eV, or 82%, and the meta-GGAs' by 0.23 to 0.29 eV. It had the right order in 39 of the 41 pairs of one lab's samples that differ by over 0.05 eV. The gap's narrowing by carriers missed our check: for Si in β-Ga₂O₃ and Zn in GaAs, HSE06 gave only about 12% of that inferred from measurements, and the meta-GGAs about 5%. In our tests on F in ZnO and Al in Si, a cutoff of 620 eV with finer grids moved the meta-GGAs' change of gap, Fermi level and mass by at most 1%. For Al in 54 atoms of Si, a finer k-mesh moved HSE06's by 3%, 1% and under 1%. The array's shape matters. For 147 dopants in two shapes of cell, scaled to one concentration, r²SCAN's change of gap differed by a median of 0.012 eV (28% of it), and for one in ten by over 0.04 eV, or more than its own size. Between two shapes of cell, for 120 donors and acceptors in r²SCAN, the dopant's effect on the Fermi level differed by a median of 0.006 eV (2% of its depth), and for one in ten by over 0.04 eV (9%). Its effect on the mass differed by under 4% of the mass for nine in ten. ", "r²SCAN, a meta-GGA": {"k_mesh": "3×3×3, through Γ", "spin": "It was run without spin.", "outcome": "Each dopant gives 1 free electron to the host's conduction band, or 2.5×10²⁰ cm⁻³.", "undoped_gap_eV": 0.553, "gap_change_eV": -0.034, "conduction_edge": {"shift_eV": -0.047, "weight_kept_percent": 98, "on_the_dopant_percent": 2.6}, "valence_edge": {"shift_eV": -0.013, "weight_kept_percent": 99, "on_the_dopant_percent": 0.7}, "next_valleys": [{"band": "conduction", "at": "0.33 of the way from Γ to Z", "from_the_edge_when_undoped_eV": 0.189, "change_eV": 0.022}], "free_electrons": {"with_the_dopant": {"fermi_level_above_the_conduction_edge_eV": 0.257, "fermi_level_above_the_valence_edge_eV": 0.775, "optical_mass_in_electron_masses": 0.432, "unscreened_plasma_energy_eV": 0.896}, "undoped_in_a_uniform_background": {"gap_change_eV": 0.0, "fermi_level_above_the_conduction_edge_eV": 0.252, "optical_mass_in_electron_masses": 0.434, "unscreened_plasma_energy_eV": 0.893}, "undoped_with_rigid_bands": {"fermi_level_above_the_conduction_edge_eV": 0.253, "optical_mass_in_electron_masses": 0.434, "optical_mass_by_axis": {"across c": 0.519, "along c": 0.327}, "unscreened_plasma_energy_eV": 0.893, "states_at_the_fermi_level_per_eV_cm3": 2.5e+21}, "rigid_bands'_change_with_spin_orbit_coupling": {"fermi_level's_depth_eV": 0.0, "optical_mass_percent": 0}}, "band_at_the_fermi_surface": {"slope_over_the_undoped_band's": 1.01, "at_each_pair_of_k_points": [1.01, 1.0], "with_only_the_seven_nearest_put_down_to_the_array": 1.0, "with_the_array's_own_slowing": 0.99, "weight_kept_percent": 98, "on_the_dopant_percent": 2.9, "mostly_in_its_shell": "s", "on_the_replaced_atom_when_undoped_percent": 0.9}, "scattering_potential_for_electrons_eV_ang3": 13.0}, "TASK, a meta-GGA made for band gaps": {"k_mesh": "3×3×3, through Γ", "spin": "It was run without spin.", "outcome": "Each dopant gives 1 free electron to the host's conduction band, or 2.5×10²⁰ cm⁻³.", "undoped_gap_eV": 0.756, "gap_change_eV": -0.05, "conduction_edge": {"shift_eV": -0.064, "weight_kept_percent": 98, "on_the_dopant_percent": 2.6}, "valence_edge": {"shift_eV": -0.014, "weight_kept_percent": 99, "on_the_dopant_percent": 0.7}, "next_valleys": [{"band": "conduction", "at": "0.33 of the way from Γ to Z", "from_the_edge_when_undoped_eV": 0.254, "change_eV": 0.032}], "free_electrons": {"with_the_dopant": {"fermi_level_above_the_conduction_edge_eV": 0.302, "fermi_level_above_the_valence_edge_eV": 1.009, "optical_mass_in_electron_masses": 0.441, "unscreened_plasma_energy_eV": 0.886}, "undoped_in_a_uniform_background": {"gap_change_eV": -0.01, "fermi_level_above_the_conduction_edge_eV": 0.299, "optical_mass_in_electron_masses": 0.445, "unscreened_plasma_energy_eV": 0.882}, "undoped_with_rigid_bands": {"fermi_level_above_the_conduction_edge_eV": 0.297, "optical_mass_in_electron_masses": 0.447, "optical_mass_by_axis": {"across c": 0.557, "along c": 0.321}, "unscreened_plasma_energy_eV": 0.88, "states_at_the_fermi_level_per_eV_cm3": 2.2e+21}}, "band_at_the_fermi_surface": {"slope_over_the_undoped_band's": 1.01, "at_each_pair_of_k_points": [1.02, 1.01], "with_only_the_seven_nearest_put_down_to_the_array": 1.01, "with_the_array's_own_slowing": 0.99, "weight_kept_percent": 97, "on_the_dopant_percent": 3.0, "mostly_in_its_shell": "s", "on_the_replaced_atom_when_undoped_percent": 0.9}, "scattering_potential_for_electrons_eV_ang3": 25.0}, "LAK, a meta-GGA made for gaps and bonding": {"k_mesh": "3×3×3, through Γ", "spin": "It was run without spin.", "outcome": "Each dopant gives 1 free electron to the host's conduction band, or 2.5×10²⁰ cm⁻³.", "undoped_gap_eV": 0.929, "gap_change_eV": -0.038, "conduction_edge": {"shift_eV": -0.051, "weight_kept_percent": 98, "on_the_dopant_percent": 3.0}, "valence_edge": {"shift_eV": -0.013, "weight_kept_percent": 99, "on_the_dopant_percent": 0.7}, "next_valleys": [{"band": "conduction", "at": "0.33 of the way from Γ to Z", "from_the_edge_when_undoped_eV": 0.156, "change_eV": 0.022}], "free_electrons": {"with_the_dopant": {"fermi_level_above_the_conduction_edge_eV": 0.229, "fermi_level_above_the_valence_edge_eV": 1.121, "optical_mass_in_electron_masses": 0.447, "unscreened_plasma_energy_eV": 0.88}, "undoped_in_a_uniform_background": {"gap_change_eV": 0.002, "fermi_level_above_the_conduction_edge_eV": 0.225, "optical_mass_in_electron_masses": 0.449, "unscreened_plasma_energy_eV": 0.878}, "undoped_with_rigid_bands": {"fermi_level_above_the_conduction_edge_eV": 0.226, "optical_mass_in_electron_masses": 0.448, "optical_mass_by_axis": {"across c": 0.513, "along c": 0.358}, "unscreened_plasma_energy_eV": 0.879, "states_at_the_fermi_level_per_eV_cm3": 2.7e+21}}, "band_at_the_fermi_surface": {"slope_over_the_undoped_band's": 1.0, "at_each_pair_of_k_points": [1.01, 1.0], "with_only_the_seven_nearest_put_down_to_the_array": 0.99, "with_the_array's_own_slowing": 0.98, "weight_kept_percent": 97, "on_the_dopant_percent": 3.3, "mostly_in_its_shell": "s", "on_the_replaced_atom_when_undoped_percent": 0.9}, "scattering_potential_for_electrons_eV_ang3": 16.0}, "no_result": {"HSE06": "It wasn't run in this cell."}, "agreement": "The methods agree on the number of free carriers. At the undoped lattice the gap narrows in r²SCAN, TASK and LAK. Against the rigid bands', the optical mass changes by no more than 8% in r²SCAN, TASK and LAK."}, "run_times": ["PBEsol relaxation of a doped cell in VASP, 6 runs (64 atoms): 209 to 547 s each on 8 vCPUs (AMD EPYC).", "r²SCAN relaxation of a doped cell in VASP (64 atoms): 895 s on 16 vCPUs (AMD EPYC).", "r²SCAN relaxation of a doped cell in VASP, 2 runs (64 to 192 atoms): 1,082 to 1,596 s each on 32 vCPUs (AMD EPYC).", "r²SCAN bands of the doped cell in VASP (192 atoms): 1,610 s on 32 vCPUs (AMD EPYC).", "r²SCAN bands of the undoped cell in VASP (192 atoms): 1,219 s on 32 vCPUs (AMD EPYC).", "r²SCAN bands of the undoped cell with carriers in a uniform background in VASP (192 atoms): 1,813 s on 32 vCPUs (Intel Xeon).", "TASK bands of the doped cell in VASP (192 atoms): 1,968 s on 32 vCPUs (Intel Xeon).", "TASK bands of the undoped cell in VASP (192 atoms): 1,867 s on 32 vCPUs (Intel Xeon).", "TASK bands of the undoped cell with carriers in a uniform background in VASP (192 atoms): 1,649 s on 32 vCPUs (AMD EPYC).", "LAK bands of the doped cell in VASP (192 atoms): 1,674 s on 32 vCPUs (AMD EPYC).", "LAK bands of the undoped cell in VASP (192 atoms): 1,944 s on 32 vCPUs (AMD EPYC).", "LAK bands of the undoped cell with carriers in a uniform background in VASP (192 atoms): 1,388 s on 32 vCPUs (Intel Xeon).", "r²SCAN stress of the doped cell in VASP (192 atoms): 2,134 s on 32 vCPUs (AMD EPYC).", "r²SCAN stress of the undoped cell in VASP (192 atoms): 2,603 s on 32 vCPUs (AMD EPYC)."]}